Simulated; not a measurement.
{"formula": "Li2HfF6", "space_group": "P-31m", "property": "point defect", "of": {"defect": "Li vacancy"}, "method": {"name": "r²SCAN supercell at one k-point, searched from several starting structures in PBEsol, corrected for its size, and set against HSE06's band edges", "program": "VASP 6.6.1, with our DFT code for the band edges and the permittivity, and pydefect 0.10.1 for the correction"}, "notes": ["Charges from +3 to −1 were calculated, in a supercell of 72 atoms whose images lie 9.9 Å apart. There, at one mean-value k-point, away from Γ, VASP relaxed twelve defect structures with PBEsol, and then, with r²SCAN, the best at each charge that the defect held. A relaxation stops, often at its first step in the second functional, once it is predicted to gain under 4 meV more in the first or 8 meV in the second, and that gain is counted. One that runs out of steps may have up to 50 meV left. The size correction (after Kumagai and Oba) uses a static permittivity of 7.9 to 9.8 by axis.", "The remaining notes are on the crystal's structure and ground state.", "The gap of a halide in r²SCAN is typically 25 to 35% too narrow, by our tests."], "caution": "Some of these results are doubtful; see the notes after them.", "values": {"host_band_gap_eV": 9.9, "stable_charges": [1, 0, -1], "transition_levels": [{"charges": "+1/0", "above_valence_band_eV": 0.67, "below_conduction_band_eV": 9.24}, {"charges": "0/-1", "above_valence_band_eV": 1.35, "below_conduction_band_eV": 8.55}], "formation_energy_with_fermi_level_at_valence_band_top_eV": {"+1": 2.06, "0": 2.73, "-1": 4.08}, "formation_energy_with_fermi_level_in_mid_gap_eV": -0.87, "growth_for_these_energies": {"favours_the_defect": "most", "chemical_potentials_from_elements_at_0_K_eV": {"Li": -5.42}, "in_equilibrium_with": ["F₂ gas at 1000 K and 1 bar", "solid HfF₄ (structure by analogy)"]}, "opposite_growth": {"chemical_potentials_from_elements_at_0_K_eV": {"Li": -1.21}, "in_equilibrium_with": ["elemental Hf", "solid Li₄HfF₈ (structure by analogy)"], "adds_to_formation_energy_eV": 4.21}, "unpaired_electrons": {"+1": 0, "0": 1, "-1": 0}, "capture_of_a_carrier": {"charge_before": 0, "captures": "electron", "zero_phonon_line_eV": 8.55, "relaxation_energy_eV": 2.78, "mean_phonon_energy_meV": 54, "huang_rhys_factor": 51.3, "classical_barrier_to_nonradiative_capture_eV": 2.99, "emission_peak_if_radiative_eV": 5.77, "emission_width_at_300_K_eV": 1.03}}, "structure": {"cell": {"a": 4.942, "c": 4.62}, "sites": [["Li", "2c", "1/3", "2/3", 0], ["Hf", "1b", 0, 0, 0.5], ["F", "6k", 0.3293, 0, 0.2442]], "relaxed_in": "r²SCAN", "starting_structure": "a measured one from the Crystallography Open Database"}, "ground_state": {"method": "r²SCAN", "program": "our DFT code", "energy_above_hull_meV_per_atom": 0, "magnetic_order": "none"}, "notes_on_the_results": {"notes": ["Aligned by the mean electrostatic potential, HSE06's valence-band top lies 1.06 eV below r²SCAN's, and its conduction-band bottom 0.59 eV above r²SCAN's, whose gap is 8.25 eV with the supercell's settings. These values leave out spin–orbit coupling, which narrows the ground state's gap by 0.08 eV. Unless it is said below, a deep level stays put while those edges move, so its depth changes by that edge's shift.", "At a charge of −1, its 6 nearest F (at first 2.00 Å away) move about 0.1 Å outwards. At a charge of 0, with one unpaired electron and 93% of the atoms' spin on two F, its 6 nearest F (at first 2.00 Å away) move by up to 0.2 Å outwards and 0.2 Å inwards. At a charge of +1, its 6 nearest F (at first 2.00 Å away) move by up to 0.2 Å outwards and 0.7 Å inwards, and two F have formed a bond of 1.40 Å.", "At a charge of 0 the defect can capture an electron from the conduction-band bottom, which frees 8.55 eV. The atoms then move, by 4.5 amu^½ Å in mass-weighted distance, and give 2.78 eV to phonons, so the emission peaks at 5.77 eV. Of that relaxation, 0.69 eV is the correction for the cell's size, mostly for the ions' polarisation beyond it. The motion and its forces are only those within the cell. By the forces that set off that motion, the phonons' mean energy is 54 meV, and so the Huang–Rhys factor is 51. That makes the band 0.91 eV wide at half its height in the cold, and 1.03 eV at 300 K. The two states' parabolas cross 3.0 eV up, which is the classical barrier to capture without light. Any error in HSE06's gap passes into these energies. Stiff modes rule the phonons' mean energy, so the Huang–Rhys factor is a lower bound. The electron is taken from its band's edge, though by this method it first traps itself in this crystal, by 1.51 eV, which would lower the zero-phonon line by as much. In our tests in GaN, this method's emission peaks were 0.15 to 0.9 eV too low.", "These numbers aren't settled, and are only for information. With the Fermi level at the valence-band top, the formation energy came out at 2.42 eV at a charge of +2.", "With the Fermi level at the valence-band top, the formation energy is 3.24 eV at a charge of +3. By these runs that charge is never stable, and in a larger cell the defect may not keep it.", "F₂ is taken as no richer than at 1000 K and 1 bar, and all else is at 0 K. With the Fermi level less than 5.82 eV below the conduction-band bottom its energy is below zero, so it would form until it had pushed the Fermi level back.", "The level (+1/0) lies inside r²SCAN's own valence band, and would leave the gap if it moved with that edge to HSE06's. By this method, the last hole at a charge of +1 is bound hardly more deeply, if at all, than one that traps itself in the perfect crystal, which gains 2.02 eV with its self-interaction avoided. So it may belong or pass to the host, and that charge may not be stable. HSE06 often makes so wide a gap too narrow, by a few tenths of an eV or, in the widest, by over 2 eV, so levels may lie further from one edge or both than is given, and one just inside the true gap may be missed. The edges' error also passes into the formation energies of charged states, and of those with a shallow or localised carrier.", "The remaining notes are on the crystal's structure and ground state.", "Learned potentials relaxed some other structures of this formula and put them higher, and DFT didn't calculate them, so one may still be lower."], "on_the_method": {"known_error": "This sort of defect wasn't checked systematically, but donors' levels deeper than 0.1 eV were 0.4 eV from measured ones on average, and anion vacancies' 0.6 eV; formation energies were 0.5 eV off for Schottky and Frenkel pairs, nearly all in halides, and a like calculation of neutral oxygen vacancies was 0.8 eV off."}}, "run_times": {"this_property": ["Our DFT code, r²SCAN single point (9 atoms, 5×5×5 k-mesh): 7 s on 4 vCPUs (Intel Xeon).", "Our DFT code, HSE06 single point with band energies (9 atoms, 4×4×4 k-mesh, bands at 2 k-points): 8 s on 16 vCPUs (AMD EPYC).", "Our DFT code, r²SCAN single point with band energies (9 atoms, 252 k-points, bands at 4 k-points): 10 s on 4 vCPUs (Intel Xeon).", "Our DFT code, r²SCAN DFPT Γ-point phonons, permittivity and Born charges with their ground state (9 atoms, 5×5×5 k-mesh, further k-points of its own for the field's response): 13 s on 16 vCPUs (Intel Xeon).", "pydefect, finite-size charge corrections, 15 runs: 2 to 3 s each on 4 vCPUs, summing to 34 s.", "Its runs, timed or not, include those on the perfect crystal, and any on an element, but not those behind its hull of competing phases."]}}